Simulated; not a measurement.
{"formula": "K3Zn2SnF9", "space_group": "P-3m1", "property": "refractive index and optical absorption", "method": {"name": "r²SCAN by independent particles, moved to HSE06's gap, without excitons, local fields, phonons or spin–orbit coupling", "program": "dft", "known_error": "In our tests on 54 crystals with direct gaps over 1.2 eV, it missed the refractive index measured below the gap by 3% on average, while Abbe numbers were about a quarter too high, and absorption near the edge was often only half the measured."}, "notes": ["The onsets rest on HSE06's gap, which is too narrow in such halides, and leave out excitons, which lower a real edge and so take back part of that error. In our tests on five, that gap lay from 1.5 eV under the measured edge of absorption to 0.3 above it.", "The remaining notes are on the crystal's structure and ground state.", "The gap of a halide in r²SCAN is typically 25 to 35% too narrow, by our tests."], "values": {"refractive_index_at_long_wavelengths": 1.59, "electronic_permittivity": 2.53, "refractive_index_at_589_nm": 1.62, "birefringence_at_long_wavelengths": 0.001, "birefringence_at_589_nm": 0.007, "abbe_number": 26, "onset_of_direct_absorption_at_1_per_μm_eV": 4.73, "onset_above_band_gap_eV": 0.23, "onset_of_direct_absorption_at_10_per_μm_eV": 4.73, "direct_absorption_at_589_nm_per_μm": 0, "efficiency_of_an_ideal_solar_cell_0.5_μm_thick_by_direct_absorption_percent": 0.0}, "structure": {"cell": {"a": 5.868, "c": 7.725}, "sites": [["K", "1a", 0, 0, 0], ["K", "2d", "1/3", "2/3", 0.2856], ["Zn", "2d", "1/3", "2/3", 0.8482], ["Sn", "1b", 0, 0, 0.5], ["F", "3e", 0.5, 0, 0], ["F", "6i", 0.1716, 0.8284, 0.7005]], "relaxed_in": "r²SCAN", "starting_structure": "a calculated one from the Alexandria database"}, "ground_state": {"method": "r²SCAN", "program": "dft", "energy_above_hull_meV_per_atom": 78, "magnetic_order": "none"}, "notes_on_the_results": {"notes": ["Every transition is moved up by 0.85 eV, which makes the least direct gap 4.73 eV, as in HSE06. The band gap in HSE06 is 4.50 eV, and without phonons nothing is absorbed between the two.", "The transition across r²SCAN's least direct gap, at M, is allowed: its Kane energy 2|p|²/m is 2.07 eV, as a mean over polarisations (3.1 across c and 0.03 along c).", "The polarisations' onsets lie close together: their spread, from where one reaches 1 per μm to where all do, is 0.03 eV.", "Up to 12 eV, the mean ε₂, smoothed by 0.1 eV, has 5 peaks, of which the lowest in energy and the most prominent are 3.1 at 4.9 eV, 1.7 at 5.4 eV, 1.5 at 7.6 eV and 1.6 at 8.5 eV."]}, "run_times": {"this_property": ["HSE06 single point with band energies (15 atoms, 36 k-points, bands at 3 k-points): 30 s on 16 vCPUs (Intel Xeon).", "r²SCAN single point with independent-particle optics (15 atoms, 100 k-points, 113 bands, k·p interpolation between the k-points): 38 s on 4 vCPUs (Intel Xeon).", "r²SCAN single point with independent-particle optics (15 atoms, 100 k-points, 1 k-point for the optics, 28 empty bands): 17 s on 4 vCPUs (Intel Xeon).", "Together these used 12 vCPU-minutes."]}}